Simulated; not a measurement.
{"formula": "Ti6SnSb", "space_group": "Amm2", "property": "orbital make-up of the electronic states", "method": {"name": "r²SCAN, with Löwdin's projections of the states", "program": "our DFT code", "known_error": "In our tests on 61 crystals, our DFT code and VASP agreed within 0.05 eV on a centre and 1 point on a share nine times in ten, but another choice of orbitals often changes a share by 10 to 60% of itself, and typically moves a centre by 0.1 eV, or by 0.3 for an early metal's d and 0.7 for a metal's p."}, "notes": ["Our DFT code projects the states on free atoms' orbitals, made orthogonal by Löwdin's method, and our own script averages over energy, so counts and shares are approximate.", "A shell's centre is the mean energy of the middle 80% of its filled states, over all its element's atoms, and its marks are the means around their 10% and 90% points. Its count includes its share of the bonds, so a formally empty shell has one too.", "Energies are from the Fermi level, and states are counted down to −17 eV. A shell may have gaps between its marks, so its centre is a mean and needn't be a level. Weight in a distant band can pull a mark far out, and the centre too.", "Densities of states are of both spins, and are converged to about 5%, except beside narrow peaks and in dips. Those at the Fermi level are averaged over about 0.1 eV, so beside a steep edge they take in its tail.", "The rest of the states lies in shells that aren't named, such as most elements' outer s, or in no orbital, as between the atoms. Most metals' empty p shells aren't projected on, so their neighbours' counts and shares take in part of that weight.", "These states are calculated without spin–orbit coupling, which would split Sb 5p and Sn 5p.", "The remaining notes are on the crystal's structure and ground state.", "r²SCAN can give a metal moments that are too large, or that the real one lacks, and can choose the wrong order."], "caution": "The crystal's structure or ground state is in some doubt; see the notes after the results.", "values": {"filled_shells": {"Ti 3d": {"electrons_per_atom": 3.0, "centre_eV": -1.33, "lower_mark_eV": -3.7, "upper_mark_eV": -0.4}, "Sn 5s": {"electrons_per_atom": 1.4, "centre_eV": -8.44, "lower_mark_eV": -8.8, "upper_mark_eV": -5.8}, "Sn 5p": {"electrons_per_atom": 3.3, "centre_eV": -3.18, "lower_mark_eV": -5.1, "upper_mark_eV": -1.5}, "Sb 5s": {"electrons_per_atom": 1.5, "centre_eV": -10.74, "lower_mark_eV": -11.1, "upper_mark_eV": -8.0}, "Sb 5p": {"electrons_per_atom": 3.8, "centre_eV": -4.17, "lower_mark_eV": -5.4, "upper_mark_eV": -2.2}}, "states_at_the_fermi_level_per_eV_per_atom": 0.55, "mean_states_per_eV_per_atom_in_ranges_from_the_fermi_level": {"−1.5 to 0 eV": 1.08, "−0.3 to 0 eV": 0.62, "0 to 0.3 eV": 0.81, "0 to 1.5 eV": 1.03}, "shares_at_the_fermi_level_percent": {"Ti 3d": 91, "Sn 5p": 2, "Sb 5p": 1, "the rest": 6}, "states_at_the_fermi_level_per_eV_per_atom_of_its_element": {"Ti 3d": 0.66, "Sn 5s": 0.005, "Sn 5p": 0.091, "Sb 5s": 0.005, "Sb 5p": 0.06}}, "structure": {"cell": {"a": 4.729, "b": 6.215, "c": 9.719}, "sites": [["Ti", "2a", 0, 0, 0], ["Ti", "2b", 0.5, 0, 0.2589], ["Ti", "4d", 0, 0.232, 0.7229], ["Ti", "4e", 0.5, 0.2341, 0.5369], ["Sn", "2a", 0, 0, 0.4591], ["Sb", "2b", 0.5, 0, 0.7993]], "relaxed_in": "r²SCAN", "starting_structure": "a calculated one from the Alexandria database"}, "ground_state": {"method": "r²SCAN", "program": "our DFT code", "energy_above_hull_meV_per_atom": 10, "magnetic_order": "antiferromagnetic"}, "notes_on_the_results": {"notes": ["Within 1.5 eV of the Fermi level the density of states, per eV and atom and averaged over about 0.1 eV, is highest (1.80) at −0.70 eV. It stays above half of that from −1.18 to −0.23 eV. Within 1.5 eV of the Fermi level it is lowest (0.46) at the lower end of that range.", "The remaining notes are on the crystal's structure and ground state.", "Another structure of this formula, one from OQMD in space group Pm-3, lies 6 meV per atom below the crystal."]}, "run_times": {"this_property": ["Our DFT code, r²SCAN single point with density of states (16 atoms, 192 k-points, 1,078-point k-mesh for the density of states, spin-polarised): 2.9 min on 16 vCPUs (AMD EPYC)."]}}